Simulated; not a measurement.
{"formula": "RuGe", "space_group": "Pm-3m", "property": "Mössbauer parameters", "of": {"nucleus": "99Ru"}, "method": {"name": "r²SCAN", "program": "dft", "known_error": "In our tests its isomer shifts missed 11 measured ones by 0.06 mm/s on average, of a range of 1.9."}, "notes": ["The parameters are for atoms at rest. Velocities are for the γ ray of 89.4 keV.", "The isomer shift is against Ru metal, from the density at the nucleus by a straight line that is fitted to the measured shifts of 11 sites. Four of those are complex ions, which we calculated in salts of our own choice."], "caution": "The crystal's structure or ground state is in some doubt; see the notes after the results.", "structure": {"cell": {"a": 3.009}, "sites": [["Ru", "1a", 0, 0, 0], ["Ge", "1b", 0.5, 0.5, 0.5]], "relaxed_in": "r²SCAN", "starting_structure": "a calculated one from the Open Quantum Materials Database"}, "values": {"sites": {"Ru": {"isomer_shift_mm_per_s": -0.65, "quadrupole_coupling_mm_per_s": 0}}}, "ground_state": {"method": "r²SCAN", "program": "dft", "energy_above_hull_meV_per_atom": 57, "magnetic_order": "none"}, "notes_on_the_results": {"notes": ["By Löwdin's projections, Ru's d orbitals hold 7.54 electrons. These counts move charge from anions to cations, so they compare only between sites with like neighbours, and to about 0.03 electron.", "The remaining notes are on the crystal's structure and ground state.", "Another structure of this formula, one from the Materials Project in space group P2_13, lies 50 meV per atom below the crystal."]}, "run_times": {"this_property": ["r²SCAN single point with electric field gradients, 2 runs (2 atoms): 6 s (13,718 k-points) and 13 s (35,152 k-points) on 4 vCPUs (AMD EPYC).", "r²SCAN single point (2 atoms, 8,788 k-points): 4 s on 4 vCPUs (AMD EPYC).", "Together these used 92 vCPU-seconds."]}}